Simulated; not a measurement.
{"formula": "Sr3Ag4Au2", "space_group": "C2/m", "property": "electric field gradients and quadrupole couplings", "method": {"name": "r²SCAN", "program": "dft", "known_error": "These runs use's own PAW data, which differ from the ground state's."}, "notes": ["The gradients are for atoms at rest. Vzz is the tensor's principal value of largest size. A coupling is the size of eQVzz/h, for the isotope's tabulated quadrupole moment Q (Stone, IAEA, INDC(NDS)-0833, 2021). A site's number counts its element's sites in the structure's order.", "Spin–orbit coupling is left out, which can move the gradients at and beside Au. In our tests it moved some heavy elements' by next to nothing, and Bi's in Bi₂Se₃ by over half."], "caution": "Some of these results are doubtful; see the notes after them.", "values": {"sites": {"Sr1": {"Vzz_1e21_V_per_m2": -0.77, "asymmetry": 0.74, "isotope": "87Sr", "quadrupole_coupling_size_MHz": 5.64, "highest_NQR_line_MHz": 0.897}, "Sr2": {"Vzz_1e21_V_per_m2": -0.58, "asymmetry": 0.64, "isotope": "87Sr", "quadrupole_coupling_size_MHz": 4.29, "highest_NQR_line_MHz": 0.69}, "Ag1": {"Vzz_1e21_V_per_m2": 9.28, "asymmetry": 0.15}, "Ag2": {"Vzz_1e21_V_per_m2": 8.32, "asymmetry": 0.23}, "Au": {"Vzz_1e21_V_per_m2": 23.2, "asymmetry": 0.07, "Vzz_axis": "at 89° to its shortest bond (to Ag)", "isotope": "197Au", "quadrupole_coupling_size_MHz": 307, "highest_NQR_line_MHz": 154}}}, "structure": {"cell": {"a": 11.5, "b": 4.743, "c": 9.162, "beta": 110.3}, "sites": [["Sr", "2a", 0, 0, 0], ["Sr", "4i", 0.3277, 0, 0.3409], ["Ag", "4i", 0.0446, 0, 0.3804], ["Ag", "4i", 0.2748, 0, 0.9417], ["Au", "4i", 0.3939, 0, 0.7269]], "relaxed_in": "r²SCAN", "starting_structure": "a calculated one from the Alexandria database"}, "ground_state": {"method": "r²SCAN", "program": "dft", "energy_above_hull_meV_per_atom": 14, "magnetic_order": "none"}, "notes_on_the_results": {"notes": ["By Löwdin's projections in the DFT code, Au's d orbitals hold 9.75 electrons, and dxy + dx²−y² − (dxz + dyz)/2 − dz² is −0.02, with z along the axis of Vzz. These counts move charge from anions to cations, so they compare only between sites with like neighbours, and to about 0.03 electron. A positive imbalance makes Vzz more positive, but uneven p orbitals, which aren't counted, often outweigh it.", "The gradient at Au is less sure than the known error says. Those of linear gold(I) were 11 to 38% too small, and those of square-planar gold(III) up to 1.9 mm/s off, most of all where the measured one is near zero.", "At Sr1, Sr2, Ag1 and Ag2, a coarser mesh of k-points may change the gradient by up to a quarter, or by 0.04 × 10²¹ V/m² where it is small."]}, "run_times": {"this_property": ["r²SCAN single point with electric field gradients (9 atoms, 1,728 k-points): 96 s on 16 vCPUs (Intel Xeon).", "r²SCAN single point with electric field gradients on a coarser k-mesh as a check (9 atoms, 810 k-points): 98 s on 4 vCPUs (Intel Xeon).", "r²SCAN single point (9 atoms, 480 k-points): 13 s on 16 vCPUs (AMD EPYC).", "Together these used 36 vCPU-minutes."]}}